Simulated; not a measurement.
{"formula": "Sc6CP3", "space_group": "P2_1/c", "property": "Bader charges", "method": {"name": "r²SCAN, with Bader's analysis of the density", "program": "our DFT code", "known_error": "In our tests on over 100 crystals, our DFT code's and VASP's mean charges of an element differed by 0.01 e in the median, and by about 0.3 e at most, in perchlorates, where our DFT code's match a calculation with all the electrons."}, "notes": ["A Bader charge is not an oxidation state: in a salt it's usually smaller, and in an alloy it also counts how the atoms share the space.", "Our own script averages the atoms' charges, and gives any maximum of the density on a bond between two like atoms of a non-metal or metalloid to those atoms.", "Electrons between the atoms, as in an electride, count as an atom's unless the density has a maximum there."], "structure": {"cell": {"a": 6.02, "b": 6.848, "c": 10.537, "beta": 123.26}, "sites": [["Sc", "4e", 0.0884, 0.0493, 0.2361], ["Sc", "4e", 0.2177, 0.7011, 0.0637], ["Sc", "4e", 0.3722, 0.1659, 0.0577], ["C", "2a", 0, 0, 0], ["P", "2d", 0.5, 0, 0.5], ["P", "4e", 0.3016, 0.108, 0.7547]], "relaxed_in": "r²SCAN", "starting_structure": "a calculated one from the Alexandria database"}, "values": {"mean_charges_e": {"Sc": 1.51, "C": -2.5, "P": -2.19}, "mean_basin_volumes_Å3": {"Sc": 12.1, "C": 20.1, "P": 29.7}}, "ground_state": {"method": "r²SCAN", "program": "our DFT code", "energy_above_hull_meV_per_atom": 66, "magnetic_order": "none"}, "run_times": {"this_property": ["Our DFT code, r²SCAN single point with Bader charges (20 atoms, 252 k-points): 20 s on 16 vCPUs (AMD EPYC)."]}}